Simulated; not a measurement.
{"formula": "ZnCo4O8", "space_group": "C2/m", "property": "altermagnetism and spin splitting", "method": {"name": "r²SCAN+U (U = 2.3 eV on Co)", "program": "dft", "known_error": "Its classing of a given order agreed with a second analysis for all 137 antiferromagnets in our tests, and r²SCAN overstated the largest splitting by 40% in the one metal that we set against photoemission (Yang et al., arXiv:2405.12575)."}, "notes": ["These values belong to the calculated collinear order, which may well not be the real one, and another order would have others.", "The remaining notes are on the crystal's structure and ground state.", "In our tests on oxides, the gap in r²SCAN with a U missed measured ones by 0.5 eV on average, and was about as often too wide as too narrow.", "r²SCAN+U can choose the wrong magnetic order, or give one to a crystal that really has none.", "With a U, an order of the d orbitals can distort a crystal far more than it really does."], "caution": "The crystal's structure or ground state is in some doubt; see the notes after the results.", "structure": {"cell": {"a": 9.703, "b": 5.598, "c": 5.787, "beta": 122.82}, "sites": [["Zn", "2a", 0, 0, 0], ["Co", "2c", 0, 0, 0.5], ["Co", "2d", 0, 0.5, 0.5], ["Co", "4f", 0.25, 0.25, 0.5], ["O", "4i", 0.2317, 0, 0.6914], ["O", "4i", 0.2634, 0, 0.2953], ["O", "8j", 0.0216, 0.2446, 0.2958]], "relaxed_in": "r²SCAN+U (U = 2.3 eV on Co)", "starting_structure": "a calculated one from the Alexandria database"}, "values": {"is_altermagnet": true, "largest_spin_moment_within_a_sphere_μB": 1.0, "wave_type": "d", "mean_splitting_in_the_top_1_eV_of_filled_states_eV": 0.044, "mean_splitting_in_the_bottom_1_eV_of_empty_states_eV": 0.054, "largest_splitting_in_those_filled_states_eV": 0.291, "is_clearly_below_other_sorts_of_order": false, "best_other_order_less_best_altermagnet_meV_per_magnetic_atom": -0.2}, "ground_state": {"method": "r²SCAN+U", "program": "dft", "energy_above_hull_meV_per_atom": 152, "magnetic_order": "antiferromagnetic"}, "notes_on_the_results": {"notes": ["In the calculated order, spins are opposed in all of the Co3–Co3 pairs at 2.80 Å. An element's sites are numbered as they come in the structure. The real crystal's pattern can be another.", "It is an altermagnet, of d-wave type. No translation or inversion takes one spin's atoms to the other's, but a twofold rotation does. So the two spins' bands are split, with a sign that changes across two surfaces through Γ. Of the orders that were searched, the best that isn't an altermagnet lies 5.2 meV per magnetic atom higher. That compares the best order of each sort on the structure and k-points of the search's rougher runs, and so leaves out what each gains by relaxing. An order that alternates from cell to cell is no altermagnet. For each of the 5 distinct ways to double the cell, the one that is most like this order was also run, with no atom moved from this order's own relaxed structure. The lowest of those, which alternates across the (001) planes, lies within 0.5 meV per magnetic atom of it, which is too close to rank. The energy that is given for the best other order counts the lowest of the doubled cells too.", "The splittings leave out spin–orbit coupling, and are between each band and the same band of the other spin at its k-point. A mean splitting is over a mesh of 1,009 k-points that is skewed to keep off the planes where symmetry allows no splitting. The largest splitting found in the top 1 eV of the filled states is 0.29 eV, between −1.08 and −0.79 eV from the valence top, at a point near k = (0.25, 0.5, −0.43). Bands are paired in order of energy, which understates a splitting where they cross. Here k is in the reciprocal axes of the conventional cell.", "Its class and wave type belong to the distorted crystal, and can be others in space group R-3m, with which the relaxation began.", "The remaining notes are on the crystal's structure and ground state.", "The crystal's relaxation began in space group R-3m with 13 atoms in the primitive cell, and didn't keep that symmetry.", "Learned potentials relaxed some other structures of this formula and put them higher, and DFT didn't calculate them, so one may still be lower."]}, "run_times": {"this_property": ["r²SCAN+U single point with band energies (13 atoms, 7×7×7 k-mesh, bands at 504 k-points, spin-polarised): 2.1 min on 16 vCPUs (AMD EPYC).", "r²SCAN+U single point, 6 runs (spin-polarised): from 45 s to 4.8 min (both of those: 26 atoms, 96 k-points) on 16 vCPUs (AMD EPYC), summing to 13 min.", "Together these used 4.2 vCPU-hours."]}}